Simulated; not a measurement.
{"formula": "MgIn4Bi3", "space_group": "P-1", "property": "band gap", "method": {"name": "HSE06, without phonons or spin–orbit coupling, but for the values that name the coupling", "program": "dft", "known_error": "In our tests HSE06 closed several narrow gaps, of up to 0.3 eV, and an optical one of 0.75 eV. A zero can also be false where the real crystal has a lower symmetry."}, "caution": "The crystal's structure or ground state is in some doubt; see the notes after the results.", "values": {"band_gap_eV": 0.0, "band_gap_with_spin_orbit_eV": 0.0}, "structure": {"cell": {"a": 6.1, "b": 7.137, "c": 11.609, "alpha": 91.35, "beta": 89.63, "gamma": 114.28}, "sites": [["Mg", "2i", 0.0286, 0.0097, 0.2539], ["In", "2i", -0.0139, 0.4452, 0.2019], ["In", "2i", 0.3915, 0.301, 0.9353], ["In", "2i", 0.4589, 0.9922, 0.7484], ["In", "2i", 0.3327, 0.1923, 0.5254], ["Bi", "2i", 0.1318, 0.736, 0.4287], ["Bi", "2i", 0.1644, 0.8204, 0.0422], ["Bi", "2i", 0.5335, 0.5835, 0.7125]], "relaxed_in": "r²SCAN+rVV10", "starting_structure": "a calculated one from the Alexandria database"}, "ground_state": {"method": "r²SCAN+rVV10", "program": "dft", "energy_above_hull_meV_per_atom": 64, "band_gap_eV": 0.0, "band_gap_with_spin_orbit_eV": 0.0, "magnetic_order": "none"}, "notes_on_the_results": {"notes": ["When HSE06 is made self-consistent with spin–orbit coupling, there is still no gap.", "The remaining notes are on the crystal's structure and ground state.", "The crystal's relaxation moved far from the starting structure."]}, "run_times": {"this_property": ["HSE06 single point with band energies (16 atoms, 40 k-points, bands at 12 k-points): 67 s on 32 vCPUs (Intel Xeon).", "r²SCAN+SOC single point with band energies (16 atoms, 80 k-points, with a search for the band edges over many further k-points): 4.0 min on 16 vCPUs (Intel Xeon).", "HSE06+SOC single point with band energies (16 atoms, 40 k-points, bands at 4 k-points): 17 min on 8 vCPUs (Intel Xeon).", "r²SCAN single point (16 atoms, 24 k-points): 19 s on 4 vCPUs (Intel Xeon).", "r²SCAN single point (16 atoms, 224 k-points): 88 s on 16 vCPUs (Intel Xeon).", "r²SCAN single point with band energies (16 atoms, 120 k-points, bands at 292 k-points): 39 s on 16 vCPUs (AMD EPYC).", "Together these used 4.5 vCPU-hours."]}}